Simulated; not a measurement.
{"formula": "TlPbSeCl", "space_group": "R3m", "property": "spin–orbit splittings at the band edges", "method": {"name": "r²SCAN with spin–orbit coupling", "program": "dft", "known_error": "In our tests on 11 semiconductors with no atom heavier than tellurium, r²SCAN's split-off energies were typically 5% under the measured ones (in Carrier and Wei, arXiv:cond-mat/0403409), while its gaps are usually too narrow, and its spin splittings have had only one test against measurement (Sakano et al., arXiv:1205.3005)."}, "notes": ["The bands, and so the gap, were made self-consistent with spin–orbit coupling, with no atom moved.", "Coordinates of k are in the reciprocal axes of the conventional cell.", "The remaining notes are on the crystal's structure and ground state.", "The ground state's two gaps alone don't show whether spin–orbit coupling has inverted the bands.", "Without spin–orbit coupling, the gap in r²SCAN+rVV10 of a compound of Pb, Bi or Po can be far wider than the real one, as it is in PbTe and Bi₂Te₃.", "With spin–orbit coupling a gap in r²SCAN+rVV10 is usually too narrow, unless the bands are inverted, so it needn't be nearer the real one than the gap without."], "values": {"r²SCAN_gap_without_the_coupling_eV": 1.22, "r²SCAN_gap_with_the_coupling_eV": 0.87, "valence_top_at": "near k = (0.01, 0.01, 0)", "conduction_bottom_at": "near k = (0.01, 0.01, 0)", "valence_spin_splitting_meV": 37, "valence_spin_splitting_coefficient_α_eV_Å": 0.64, "conduction_spin_splitting_meV": 79, "conduction_spin_splitting_coefficient_α_eV_Å": 1.3}, "structure": {"cell": {"a": 4.296, "c": 23.028}, "sites": [["Tl", "3a", 0, 0, 0], ["Pb", "3a", 0, 0, 0.1754], ["Se", "3a", 0, 0, 0.5779], ["Cl", "3a", 0, 0, 0.7604]], "relaxed_in": "r²SCAN+rVV10", "starting_structure": "a calculated one from the Alexandria database"}, "ground_state": {"method": "r²SCAN+rVV10", "program": "dft", "energy_above_hull_meV_per_atom": 55, "magnetic_order": "none"}, "notes_on_the_results": {"notes": ["Without the coupling, neither edge is a threefold level that lies clear of the other bands, so no split-off energy is given.", "Spins at the valence edge: the band's two branches lie 37 meV apart. The edge lies 0.030 Å⁻¹ from Γ, where time reversal makes them meet, and 10 meV higher than the band there. Near Γ they part by 2αk, with a linear coefficient α of 0.64 eV Å across [0 0 1] and next to nothing along it. The spins circle round the point at right angles to k, in Rashba's pattern. Their component along any one axis makes up at most 50% of their squared length, with each direction of k weighted by its splitting squared. Rashba's pattern makes up 100% of the spins' squared length, with the same weights.", "Spins at the conduction edge: the band's two branches lie 79 meV apart. The edge lies 0.030 Å⁻¹ from Γ, where time reversal makes them meet, and 25 meV lower than the band there. Near Γ they part by 2αk, with a linear coefficient α of 1.34 eV Å across [0 0 1] and next to nothing along it. The spins circle round the point at right angles to k, in Rashba's pattern. Their component along any one axis makes up at most 50% of their squared length, with each direction of k weighted by its splitting squared. Rashba's pattern makes up 100% of the spins' squared length, with the same weights."]}, "run_times": {"this_property": ["r²SCAN single point, 2 runs (4 atoms): 4 s (81 k-points) and 8 s (392 k-points) on 4 vCPUs (Intel Xeon).", "r²SCAN single point with band energies, 2 runs (4 atoms, 81 k-points): 5 s (bands at 19 k-points) and 17 s (bands at 68 k-points) on 4 vCPUs (Intel Xeon).", "r²SCAN+SOC single point with band energies (4 atoms, 81 k-points, with a search for the band edges over many further k-points): 10 s on 16 vCPUs (Intel Xeon).", "Together these used 4.9 vCPU-minutes."]}}